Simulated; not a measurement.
{"formula": "C12H9I2N3Pb", "space_group": "Cc", "property": "band gap under pressure", "method": {"name": "r²SCAN+rVV10, from cells of slightly less and more volume with the shape and atoms relaxed, at 0 K", "program": "dft", "known_error": "In our tests of r²SCAN on nine mostly stiff crystals without moments, the gap's dE/d ln V was on average 1.0 eV from the measured one and its dE/dP 7 meV per GPa, though a soft crystal's error per GPa can be many times that."}, "notes": ["Its molecules, chains or layers are only weakly bound to one another, so the modulus, and any slope per GPa, is rough.", "The slopes leave out spin–orbit coupling, which can change them."], "caution": "The crystal's structure or ground state is in some doubt; see the notes after the results.", "values": {"gap_slope_with_pressure_meV_per_GPa": -139, "gap_slope_with_log_volume_eV": 1.67, "least_direct_gap_slope_with_log_volume_eV": 1.01, "hydrostatic_bulk_modulus_GPa": 12.0}, "structure": {"cell": {"a": 9.89, "b": 19.403, "c": 8.159, "beta": 115.74}, "sites": [["Pb", "4a", 0.0049, 0.0427, 0.0054], ["C", "4a", 0.0188, 0.3407, 0.0823], ["C", "4a", 0.0345, 0.7869, 0.5939], ["C", "4a", 0.057, 0.277, 0.1857], ["C", "4a", 0.1179, 0.2752, 0.3765], ["C", "4a", 0.1369, 0.1529, 0.3661], ["C", "4a", 0.1574, 0.2132, 0.4671], ["C", "4a", 0.339, 0.2935, 0.0269], ["C", "4a", 0.365, 0.353, 0.1338], ["C", "4a", 0.3749, 0.2303, 0.1101], ["C", "4a", 0.4371, 0.2258, 0.302], ["C", "4a", 0.4656, 0.289, 0.3989], ["C", "4a", 0.4669, 0.1624, 0.3953], ["N", "4a", 0.0326, 0.4014, 0.1683], ["N", "4a", 0.0765, 0.1529, 0.1861], ["N", "4a", 0.4277, 0.3506, 0.3138], ["H", "4a", 0.0097, 0.4456, 0.0964], ["H", "4a", 0.0824, 0.4064, 0.3048], ["H", "4a", 0.1355, 0.3224, 0.4546], ["H", "4a", 0.171, 0.1033, 0.4335], ["H", "4a", 0.2046, 0.2101, 0.6141], ["H", "4a", 0.2898, 0.2991, 0.8803], ["H", "4a", 0.3328, 0.4034, 0.0711], ["H", "4a", 0.3541, 0.1831, 0.0313], ["H", "4a", 0.4425, 0.115, 0.3171], ["I", "4a", 0.2585, 0.0444, 0.862], ["I", "4a", 0.2531, 0.4469, 0.6624]], "relaxed_in": "r²SCAN+rVV10", "starting_structure": "a measured one from the Crystallography Open Database"}, "ground_state": {"method": "r²SCAN+rVV10", "program": "dft", "energy_above_hull_meV_per_atom": 147, "band_gap_eV": 1.75, "band_gap_with_spin_orbit_eV": 1.73, "magnetic_order": "none"}, "notes_on_the_results": {"notes": ["With 2% less and more volume (steps of 0.02 in ln V), and the shape and atoms relaxed, the pressure changes by +0.26 and −0.22 GPa, which is a bulk modulus of 12.0 GPa. Each 1% of volume changes a by 0.56%, b by 0.16% and c by 0.40%, and the angles too.", "The r²SCAN+rVV10 gap changes by −33 meV when squeezed and by +33 meV when stretched, so dE/d ln V is 1.67 eV and dE/dP is −139.1 meV per GPa.", "The least direct gap changes by −20 meV when squeezed and by +20 meV when stretched, so its dE/d ln V is 1.01 eV and its dE/dP is −84.3 meV per GPa.", "The remaining notes are on the crystal's structure and ground state.", "Spin–orbit coupling narrows the gap in r²SCAN+rVV10 little, if at all. In our tests on such compounds of Pb, Bi or Po, that gap was typically 20 to 30% narrower than HSE06's, which may itself be too wide."]}, "run_times": {"this_property": ["r²SCAN+rVV10 relaxation in a fixed cell, 9 runs (54 atoms, 63 k-points): from 33 s (1 step) to 2.8 min (9 steps) on 16 vCPUs (AMD EPYC), summing to 15 min.", "r²SCAN+rVV10 single point with band energies, 3 runs (54 atoms, 16 k-points, bands at 43 k-points): 32 to 45 s each on 16 vCPUs (AMD EPYC), summing to 2.0 min.", "Together these used 4.4 vCPU-hours."]}}